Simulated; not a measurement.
{"formula": "Fe2GeS4", "space_group": "Pnma", "property": "magnetic ordering temperature, exchange couplings and magnons", "method": {"name": "r²SCAN linear response, with a classical Monte Carlo", "program": "The DFT code and UppASD 6.0.2"}, "notes": ["The spins are turned slightly, with all the electrons free to relax, and the energy is mapped on E = −Σ J e·e over pairs of unit vectors, so a positive J favours parallel spins.", "The magnons are from linear spin-wave theory without anisotropy.", "The Curie–Weiss temperature is much rougher than an ordering temperature, and can have the wrong sign where couplings compete.", "A coupling's neighbours are the number of such pairs that an atom of its first site has, on average.", "With the same couplings, quantum spins S would have mean-field and Curie–Weiss temperatures (S + 1)/S times as large as these classical ones.", "An element's sites are numbered as they come in the structure.", "The remaining notes are on the crystal's structure and ground state.", "A real form can lie above another if it is made at high pressure or temperature. DFT can also misrank two forms, as r²SCAN puts rutile above anatase, and hcp Co above bcc.", "r²SCAN's large moments can open a gap in a chalcogenide or pnictide of Fe, Co or Ni that is really a metal, as FeSe is, though a real gap may also be over twice as wide.", "r²SCAN can choose the wrong magnetic order, or give one to a crystal that really has none."], "caution": "Some of these results are doubtful; see the notes after them.", "structure": {"cell": {"a": 12.36, "b": 7.164, "c": 5.915}, "sites": [["Fe", "4a", 0, 0, 0], ["Fe", "4c", 0.2274, 0.25, 0.4912], ["Ge", "4c", 0.4119, 0.25, 0.9199], ["S", "4c", 0.0756, 0.25, 0.7444], ["S", "4c", 0.4072, 0.25, 0.2948], ["S", "8d", 0.1664, 0.5061, 0.2498]], "relaxed_in": "r²SCAN", "starting_structure": "a measured one from the Crystallography Open Database"}, "values": {"neel_temperature_K": 160, "mean_field_temperature_K": 269, "curie_weiss_temperature_K": -420, "model_keeps_the_order": true, "magnon_bandwidth_meV": 54, "fastest_magnon_speed_km_per_s": 12, "slowest_magnon_speed_km_per_s": 2.3, "mean_spins_with_what_they_induce_μB": {"Fe1": 3.86, "Fe2": 3.8}, "chief_couplings": [{"pair": "Fe1–Fe1", "distance_Å": 3.58, "neighbours": 2, "spins": "parallel", "J_meV": -5.9}, {"pair": "Fe1–Fe2", "distance_Å": 3.82, "neighbours": 2, "spins": "parallel", "J_meV": -4.0}, {"pair": "Fe1–Fe2", "distance_Å": 4.42, "neighbours": 2, "spins": "opposed", "J_meV": -16.2}, {"pair": "Fe1–Fe2", "distance_Å": 4.49, "neighbours": 2, "spins": "opposed", "J_meV": -15.9}, {"pair": "Fe2–Fe2", "distance_Å": 4.68, "neighbours": 4, "spins": "opposed", "J_meV": -11.0}, {"pair": "Fe2–Fe2", "distance_Å": 6.67, "neighbours": 2, "spins": "parallel", "J_meV": -2.8}]}, "ground_state": {"method": "r²SCAN", "program": "dft", "energy_above_hull_meV_per_atom": 42, "magnetic_order": "antiferromagnetic"}, "notes_on_the_results": {"notes": ["In this calculation it is an insulator, with a gap of 0.41 eV. That is judged on a k-mesh, between whose points so narrow a gap may close. The moment on S2 (0.18 μB) counts as induced, and not as a spin. Induced moments are by Hirshfeld's partitioning.", "All of one atom's couplings add up to: Fe1 +37.8, Fe2 +89.3 meV. In such a sum each counts as positive where it favours this order. The model fades them out between 7 and 14 Å, and each sum is of the faded ones, though the chief couplings are given whole. In the model, parallel spins lie 86 meV per spin above this order, with the structure held.", "In the model this order is stable against every small turn, so no spiral, canting or other order lies lower.", "Couplings that oppose this order cancel 30% of those that favour it. The Monte Carlo's figure is sensitive to errors in that share.", "The response is on a k-mesh of 64 points, with a smearing of 0.05 eV.", "For Cr, Mn, Fe and Ni, r²SCAN's couplings are usually too strong (judging by Alaei et al., arXiv:2504.15764). Classical spins order too low, which partly hides that in the temperature.", "The remaining notes are on the crystal's structure and ground state.", "The crystal lies 42 meV per atom above another structure of this formula, one from our own calculations in space group P-42m."]}, "run_times": {"this_property": ["r²SCAN single point (28 atoms, 36 k-points, spin-polarised, light settings): 14 s on 16 vCPUs (AMD EPYC).", "r²SCAN single point with exchange couplings (28 atoms, 64 k-points, spin-polarised): 19 min on 16 vCPUs (Intel Xeon).", "UppASD, classical Heisenberg Monte Carlo temperature scan with the model's ground state and spin waves (8 spins and 720 couplings per cell, supercells of some thousands of spins): 11 min on 2 vCPUs (AMD EPYC).", "Together these used 5.4 vCPU-hours."]}}